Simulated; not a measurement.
{"formula": "AgNpBr6", "space_group": "C2/m", "property": "Mössbauer parameters", "of": {"nucleus": "237Np"}, "method": {"name": "r²SCAN+rVV10", "program": "dft", "known_error": "In our tests its isomer shifts missed 6 measured ones by 6 mm/s on average, of a range of 92."}, "notes": ["The parameters are for atoms at rest. They are calculated with harder PAW data than usual. Velocities are for the γ ray of 59.54 keV. The coupling is eQVzz, for the ground level's tabulated quadrupole moment Q of +3886 mb (Stone, IAEA, INDC(NDS)-0833, 2021).", "The isomer shift is against NpAl₂, from the density at the nucleus by a straight line that is fitted to the measured shifts of 6 sites. So few sites, of which only one is in a metal, make the known error itself unsure. The one of Np(VI) was missed by 16 mm/s when it was left out of the fit. We haven't compared this nucleus's calculated couplings with measured ones.", "Spin–orbit coupling is left out, which can move the gradients at and beside Np. In our tests it moved some heavy elements' by next to nothing, and Bi's in Bi₂Se₃ by over half.", "The gradients are those of the magnetic state, whose order, uneven filling of the orbitals or slight distortion can give a site a gradient or an asymmetry that the structure's symmetry forbids.", "The remaining notes are on the crystal's structure and ground state.", "A partly filled 5f shell has several states in r²SCAN, and a calculation can end in one that is up to 0.1 eV per atom above the lowest, with another gap and another ranking of the magnetic orders.", "The ground state's moments on neptunium are the spins alone, without the orbital moments that spin–orbit coupling brings. The real moments on neptunium, and their order, may be quite different, or they may vanish.", "r²SCAN puts the filled 5f levels of neptunium too high and the empty ones too low, so the real gap may be much wider than r²SCAN's, as it was by 1.5 to 2 eV in our tests of three dioxides.", "r²SCAN+rVV10 can choose the wrong magnetic order, or give one to a crystal that really has none."], "values": {"sites": {"Np": {"isomer_shift_mm_per_s": -5, "quadrupole_coupling_mm_per_s": null}}}, "structure": {"cell": {"a": 6.869, "b": 11.502, "c": 6.908, "beta": 112.78}, "sites": [["Ag", "2a", 0, 0, 0], ["Np", "2d", 0, 0.5, 0.5], ["Br", "4i", 0.2675, 0, 0.7354], ["Br", "8j", 0.2646, 0.3321, 0.7598]], "relaxed_in": "r²SCAN+rVV10", "starting_structure": "a calculated one from the Alexandria database"}, "ground_state": {"method": "r²SCAN+rVV10", "program": "dft", "energy_above_hull_meV_per_atom": 1, "magnetic_order": "ferrimagnetic"}, "notes_on_the_results": {"notes": ["At Np the calculation gives a quadrupole coupling eQVzz of +19.52 mm/s, from Vzz = +9.98 along b and η = 0.28, with Vzz in 10²¹ V/m².", "No quadrupole coupling is given as a value, since the f shell may be partly filled, and this calculation can't be relied on for which of its orbitals are filled.", "No hyperfine field is given, since at Np it usually comes mostly from the 5f electrons' orbital moment, which needs spin–orbit coupling."]}, "run_times": {"this_property": ["r²SCAN+rVV10 single point with electric field gradients (8 atoms, 180 k-points, spin-polarised, 800 eV cutoff): 2.3 min on 16 vCPUs (AMD EPYC)."]}}